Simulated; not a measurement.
{"material": "amorphous SiO₂/largely crystalline HfO₂ with an oxide layer of 50% Dy and 50% V", "family": "dipole layers between amorphous silica and largely crystalline hafnia", "design": {"dopant": "Dy", "codopant": "V", "share": 50}, "added_cations_1e14_per_cm2": {"Dy": 3.63, "V": 3.63}, "method": "Learned potentials made this structure. NEP89 quenched the two films, and PET-MAD relaxed them, and then, with every mass set to 25 u, melted the middle of the stack at 5000 K, held it at 3200 K for 4.5 ps, cooled it to 1400 K in 9 ps and then to 100 K, and relaxed it. r²SCAN in our DFT code at 500 eV (PAW, Γ point, dipole correction) then relaxed it for up to 12 steps, towards 0.12 eV/Å. Atoms tagged 0 stayed where the potentials put them, and those tagged 2 moved as one body. The undoped stacks' and crystalline oxides' values were calculated beforehand in our DFT code, with the same PAW files. A threshold shift is the vacuum step of a blank, which is the same stack with a layer of HfO₂, less this stack's. The learned potential is poor for open 4f shells, so it melted Y in place of Dy, and only the DFT relaxation tells the two apart. There Dy is trivalent, with its 4f electrons held in the core, so their levels are left out of the gap.", "check_against_measurements": "This method missed its check: for six elements, differences between mean shifts were 0.32 V off, where 0.25 was allowed and predicting no change gives 0.44. That supports a large change's direction, and not its size. The other quantities are unchecked. Measured with Dy alone, in other stacks: about −0.25 V from a 1 nm cap, of which an unknown share reached the interface (Van Elshocht et al., Journal of Vacuum Science and Technology B 27, 209, 2009). No measured shift was compared for V.", "limits": "There is no silicon channel, gate metal or fixed charge, and the layer was put at the interface by hand. The potentials have no explicit long-range electrostatics. PET-MAD's energies favour large dipoles more than r²SCAN's do, so it probably exaggerates differences between layers. The slab's free faces can set its gap. The melt's height is fixed by an assumed volume for each oxide, which the added thickness mostly repeats.", "note": "This is one small glass. Its step scatters from glass to glass by 0.6 to 1.2 V, depending on the layer, so only the mean of many is a prediction. A state's shares are as our DFT code divides it among the atoms, and another division would give other shares.", "caution": "Some of these results are doubtful; see the notes after them.", "zero_of_the_shifts": "The blank only adds HfO₂ to HfO₂, which should shift nothing, yet its vacuum step lies 0.26 ± 0.05 V from that of the stack with no layer, for an unknown cause. So the zero of these shifts is unsure by about that much, and those from the blank were mostly more negative than the measured ones.", "threshold_shift_of_all_cells_V": {"mean": -0.297, "standard_error": 0.083, "cells": 126, "mean_from_the_stack_with_no_layer": -0.037}, "r2SCAN": {"vacuum_step_hafnia_less_silica_eV": -0.782, "slab_gap_eV": 2.471, "highest_filled_state_shares": {"O": 0.95, "Si": 0.0, "Hf": 0.04, "Dy": 0.0, "V": 0.0}, "lowest_empty_state_shares": {"O": 0.28, "Si": 0.02, "Hf": 0.02, "Dy": 0.0, "V": 0.69}, "threshold_shift_V": -0.913, "largest_force_left_eV_per_angstrom": 0.658, "dopants": {"Dy": {"effective_coordination_number": 4.81, "oxygen_bond_angstrom": 2.239, "share_of_its_oxygens_on_Si": 0.21, "share_of_its_oxygens_on_Hf": 0.58}, "V": {"effective_coordination_number": 3.97, "oxygen_bond_angstrom": 1.722, "share_of_its_oxygens_on_Si": 0.12, "share_of_its_oxygens_on_Hf": 0.59}}, "Si_O_Si_bridges": 45, "oxygens_on_one_Si": 6, "O_O_bonds": 0}, "structure_from_the_learned_potentials": {"cell_angstrom": [10.5, 10.5, 30.0], "elements": "O O O O O Si Si O O O O O O O Si O O Si O O O Si Si Si Si O O Si O O O Si O Si O O O O O O O Si O O O Si O Si O O Si Si O O Si O Si O O Si Si O O O Si O Si O O Si O Si O O O O Hf Hf O Hf Hf O O O O O O O O Hf O O Hf Hf O Hf O Hf Hf O O O Hf O Hf Hf O Hf O Hf O O O O Hf O Hf Hf O Hf O Hf O Hf O O O O O O O O O O O O O O O Hf Hf Hf O O O O O O O O Dy O O V O O Dy V O O V O O Dy V O O Dy", "tags": "000100001100000111100001011101001111100100100110101111101101001110011110211212212211111222212122211111211222112122121222111211122212112221212112111111111111111111111111", "positions_angstrom": [[8.595, 2.858, 5.398], [7.49, 2.323, 7.708], [4.572, 2.184, 7.992], [4.675, 7.012, 11.51], [8.938, 7.068, 8.649], [7.246, 3.088, 6.299], [4.482, 1.883, 6.403], [7.182, 4.684, 6.582], [9.196, 3.634, 9.7], [2.664, 1.18, 9.518], [0.291, 10.341, 8.062], [3.583, 8.041, 5.946], [9.866, 8.601, 6.356], [5.073, 6.066, 6.51], [10.054, 2.414, 6.0], [10.449, 4.863, 11.902], [2.468, 5.845, 12.414], [4.282, 1.613, 9.501], [4.876, 2.554, 10.648], [5.875, 2.416, 5.719], [7.478, 7.368, 6.548], [3.532, 6.531, 6.55], [8.811, 2.454, 8.63], [4.894, 9.303, 14.183], [6.568, 6.095, 7.085], [0.772, 5.488, 9.569], [2.236, 9.167, 10.528], [3.828, 1.542, 14.666], [2.935, 6.519, 8.071], [4.737, 4.532, 12.329], [10.207, 0.818, 5.662], [3.209, 9.513, 6.534], [3.956, 2.434, 15.964], [0.827, 9.002, 11.313], [10.286, 9.455, 18.102], [6.79, 2.97, 12.501], [8.912, 1.117, 9.523], [2.65, 5.409, 5.736], [6.499, 6.269, 8.706], [4.691, 0.022, 9.821], [4.184, 0.282, 6.158], [2.167, 3.931, 6.277], [3.38, 5.053, 10.154], [8.343, 9.506, 8.175], [10.048, 2.59, 7.61], [7.702, 6.774, 9.71], [1.184, 8.86, 15.095], [9.527, 10.202, 9.072], [8.534, 5.759, 10.672], [0.786, 3.398, 5.574], [3.842, 5.629, 11.609], [5.226, 2.984, 12.201], [10.061, 9.464, 10.408], [2.351, 0.797, 14.482], [0.907, 6.111, 12.478], [2.064, 4.099, 7.912], [3.116, 10.08, 9.542], [4.289, 2.123, 13.22], [1.741, 9.798, 5.938], [9.932, 4.938, 10.315], [8.673, 8.107, 7.38], [3.147, 9.31, 8.136], [0.536, 7.444, 11.639], [5.777, 9.069, 12.83], [6.081, 7.65, 12.061], [3.262, 2.797, 5.873], [2.335, 5.307, 8.982], [7.043, 7.838, 10.739], [8.258, 10.123, 16.513], [1.955, 9.801, 14.004], [6.745, 6.671, 13.165], [0.245, 10.005, 6.472], [3.864, 2.736, 24.535], [0.742, 2.47, 16.915], [1.386, 6.682, 16.79], [1.422, 2.735, 24.596], [9.367, 0.868, 20.5], [2.572, 4.485, 24.17], [9.072, 7.984, 22.581], [8.517, 8.305, 17.435], [10.483, 6.234, 23.071], [9.112, 9.74, 24.532], [4.93, 2.626, 20.941], [7.19, 4.611, 18.962], [9.592, 7.129, 18.668], [5.049, 10.007, 21.02], [7.08, 6.682, 17.058], [9.112, 2.739, 24.534], [6.67, 2.737, 24.589], [2.57, 0.985, 24.169], [6.351, 0.987, 22.771], [1.942, 4.491, 18.469], [7.818, 4.486, 24.163], [8.51, 4.28, 20.498], [1.422, 9.733, 24.594], [10.485, 2.736, 23.066], [9.074, 0.993, 22.578], [6.174, 6.392, 19.19], [6.18, 1.008, 20.211], [4.298, 0.906, 19.014], [9.86, 4.404, 18.937], [10.174, 4.839, 16.174], [2.571, 7.984, 24.172], [7.44, 4.889, 15.051], [6.19, 6.458, 15.174], [5.233, 6.237, 23.061], [6.347, 4.487, 22.772], [7.818, 7.986, 24.164], [9.838, 3.032, 14.209], [3.158, 1.022, 20.594], [3.824, 0.987, 22.584], [2.381, 2.883, 20.305], [6.671, 6.237, 24.587], [3.864, 9.739, 24.541], [8.829, 7.89, 20.512], [3.822, 7.991, 22.585], [0.816, 6.093, 19.152], [7.821, 0.987, 24.161], [1.1, 0.986, 22.78], [10.486, 9.734, 23.065], [7.637, 6.247, 20.749], [3.696, 4.457, 20.305], [2.434, 6.039, 20.529], [5.234, 2.736, 23.063], [1.104, 0.876, 19.521], [4.532, 5.66, 15.447], [7.687, 2.41, 20.587], [1.098, 4.487, 22.784], [1.424, 6.234, 24.602], [3.867, 6.237, 24.538], [10.2, 9.552, 20.955], [6.672, 9.738, 24.589], [10.26, 6.306, 20.929], [2.481, 9.643, 20.504], [9.069, 4.493, 22.579], [3.82, 4.491, 22.582], [9.112, 6.236, 24.543], [7.812, 2.454, 16.416], [1.099, 7.981, 22.783], [3.441, 7.855, 20.419], [5.233, 9.738, 23.066], [0.758, 2.851, 18.906], [5.448, 8.422, 15.427], [6.349, 7.988, 22.773], [6.55, 0.722, 18.16], [9.249, 1.558, 18.52], [4.965, 6.261, 20.894], [10.218, 2.781, 20.894], [2.439, 9.907, 17.569], [1.892, 4.036, 14.965], [3.377, 4.39, 16.643], [3.356, 9.013, 13.712], [0.988, 9.832, 12.694], [1.321, 9.656, 18.782], [1.701, 7.911, 19.137], [0.48, 6.325, 14.004], [8.23, 4.588, 17.059], [0.414, 3.475, 15.482], [4.626, 8.011, 18.802], [9.403, 7.497, 15.82], [0.548, 7.266, 15.499], [7.335, 8.192, 19.072], [4.604, 4.988, 18.617], [4.666, 9.877, 17.509], [8.036, 1.112, 17.346], [4.861, 0.253, 14.957], [7.757, 10.236, 20.463], [8.3, 4.24, 13.247]]}, "structure_after_r2SCAN": {"cell_angstrom": [10.5, 10.5, 30.0], "elements": "O O O O O Si Si O O O O O O O Si O O Si O O O Si Si Si Si O O Si O O O Si O Si O O O O O O O Si O O O Si O Si O O Si Si O O Si O Si O O Si Si O O O Si O Si O O Si O Si O O O O Hf Hf O Hf Hf O O O O O O O O Hf O O Hf Hf O Hf O Hf Hf O O O Hf O Hf Hf O Hf O Hf O O O O Hf O Hf Hf O Hf O Hf O Hf O O O O O O O O O O O O O O O Hf Hf Hf O O O O O O O O Dy O O V O O Dy V O O V O O Dy V O O Dy", "tags": "000100001100000111100001011101001111100100100110101111101101001110011110211212212211111222212122211111211222112122121222111211122212112221212112111111111111111111111111", "positions_angstrom": [[8.595, 2.858, 5.398], [7.49, 2.323, 7.708], [4.572, 2.184, 7.992], [4.668, 6.96, 11.378], [8.938, 7.068, 8.649], [7.246, 3.088, 6.299], [4.482, 1.883, 6.403], [7.182, 4.684, 6.582], [9.192, 3.633, 9.694], [2.656, 1.17, 9.504], [0.291, 10.341, 8.062], [3.583, 8.041, 5.946], [9.866, 8.601, 6.356], [5.073, 6.066, 6.51], [10.054, 2.414, 6.0], [10.464, 4.804, 11.888], [2.519, 5.748, 12.341], [4.272, 1.598, 9.485], [4.855, 2.549, 10.61], [5.875, 2.416, 5.719], [7.478, 7.368, 6.548], [3.532, 6.531, 6.55], [8.811, 2.454, 8.63], [4.787, 9.233, 14.095], [6.568, 6.095, 7.085], [0.778, 5.484, 9.576], [2.241, 9.164, 10.532], [3.758, 1.488, 14.59], [2.935, 6.519, 8.071], [4.841, 4.486, 12.286], [10.207, 0.818, 5.662], [3.209, 9.513, 6.534], [3.879, 2.444, 15.836], [0.818, 8.963, 11.286], [10.081, 9.275, 17.707], [6.785, 2.674, 12.454], [8.921, 1.118, 9.525], [2.65, 5.409, 5.736], [6.499, 6.269, 8.706], [4.688, 0.013, 9.804], [4.184, 0.282, 6.158], [2.167, 3.931, 6.277], [3.411, 4.971, 10.102], [8.343, 9.506, 8.175], [10.048, 2.59, 7.61], [7.703, 6.778, 9.708], [1.043, 8.83, 15.079], [9.527, 10.202, 9.072], [8.546, 5.772, 10.653], [0.786, 3.398, 5.574], [3.902, 5.544, 11.544], [5.232, 2.894, 12.171], [10.058, 9.424, 10.381], [2.268, 0.749, 14.438], [0.963, 6.041, 12.4], [2.064, 4.099, 7.912], [3.111, 10.075, 9.54], [4.226, 2.051, 13.14], [1.741, 9.798, 5.938], [9.92, 4.933, 10.319], [8.673, 8.107, 7.38], [3.147, 9.31, 8.136], [0.59, 7.388, 11.589], [5.614, 9.102, 12.698], [6.019, 7.688, 11.964], [3.262, 2.797, 5.873], [2.335, 5.307, 8.982], [7.043, 7.879, 10.695], [7.971, 9.911, 16.196], [1.85, 9.749, 13.982], [6.642, 6.76, 13.106], [0.245, 10.005, 6.472], [3.494, 2.55, 24.232], [0.654, 2.324, 16.702], [1.051, 6.306, 16.616], [1.052, 2.549, 24.292], [9.039, 0.699, 20.19], [2.202, 4.298, 23.866], [8.702, 7.798, 22.278], [8.225, 8.09, 17.105], [10.113, 6.048, 22.768], [8.743, 9.553, 24.228], [4.613, 2.435, 20.646], [6.911, 4.398, 18.643], [9.295, 7.045, 18.439], [4.709, 9.813, 20.701], [6.882, 6.424, 16.769], [8.742, 2.553, 24.23], [6.301, 2.55, 24.285], [2.201, 0.798, 23.866], [5.982, 0.801, 22.467], [1.71, 4.339, 18.346], [7.448, 4.3, 23.859], [8.228, 4.141, 20.166], [1.052, 9.547, 24.291], [10.115, 2.55, 22.762], [8.704, 0.806, 22.274], [5.852, 6.184, 18.879], [5.873, 0.86, 19.921], [4.047, 0.729, 18.728], [9.591, 4.255, 18.555], [9.681, 4.258, 15.31], [2.201, 7.797, 23.868], [7.038, 4.565, 14.798], [5.935, 6.242, 14.935], [4.863, 6.051, 22.758], [5.978, 4.301, 22.468], [7.448, 7.799, 23.86], [9.988, 2.195, 13.792], [2.86, 0.817, 20.287], [3.454, 0.801, 22.28], [2.066, 2.682, 20.102], [6.302, 6.051, 24.283], [3.495, 9.553, 24.237], [8.418, 7.801, 20.207], [3.453, 7.804, 22.281], [0.511, 5.954, 18.954], [7.451, 0.801, 23.857], [0.73, 0.799, 22.476], [10.117, 9.548, 22.761], [7.296, 6.098, 20.397], [3.334, 4.297, 20.015], [2.103, 5.904, 20.324], [4.864, 2.55, 22.759], [0.826, 0.697, 19.207], [4.179, 5.637, 15.217], [7.4, 2.232, 20.253], [0.728, 4.301, 22.48], [1.054, 6.048, 24.298], [3.497, 6.051, 24.234], [9.859, 9.37, 20.627], [6.302, 9.551, 24.286], [9.875, 6.065, 20.645], [2.138, 9.453, 20.23], [8.699, 4.306, 22.275], [3.45, 4.304, 22.278], [8.743, 6.05, 24.239], [7.684, 2.222, 15.98], [0.73, 7.794, 22.479], [3.137, 7.691, 20.136], [4.863, 9.551, 22.762], [0.51, 2.691, 18.682], [5.34, 8.296, 15.295], [5.979, 7.801, 22.469], [6.317, 0.624, 17.862], [8.985, 1.358, 18.181], [4.641, 6.067, 20.594], [9.891, 2.625, 20.564], [2.269, 9.723, 17.327], [1.716, 3.746, 14.608], [3.038, 4.34, 16.396], [3.23, 8.931, 13.691], [0.905, 9.792, 12.666], [1.076, 9.482, 18.466], [1.448, 7.725, 18.813], [0.601, 6.276, 13.941], [7.986, 4.361, 16.75], [0.322, 2.973, 15.077], [4.33, 7.775, 18.513], [9.22, 7.237, 15.552], [0.402, 7.208, 15.365], [6.979, 8.075, 18.688], [4.306, 4.817, 18.337], [4.509, 9.63, 17.297], [7.792, 0.913, 16.996], [4.75, 0.168, 14.903], [7.441, 10.033, 20.172], [8.379, 3.665, 13.391]]}, "notes_on_the_results": {"known_limit": "Where our DFT code holds a lanthanide's 4f shell in the core, it uses pslibrary's PAW files with an added f projector. That projector was set by agreement with VASP, so a repeat in VASP isn't wholly independent. "}, "run_times": ["melt and quench of 2 cells with the learned potential PET-MAD, 64 runs (168 atoms): 2,543 to 5,725 s each on 4 vCPUs (AMD EPYC, Intel Xeon).", "r²SCAN relaxation in our DFT code, 128 runs (168 atoms): 115 to 1,198 s each on 16 vCPUs (AMD EPYC, Intel Xeon).", "HSE06 single point in our DFT code, 4 runs (168 atoms): 693 to 1,513 s each on 16 vCPUs (AMD EPYC, Intel Xeon)."]}